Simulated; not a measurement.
{"formula": "Ca2Ni12Ge7", "space_group": "P-6", "property": "orbital make-up of the electronic states", "method": {"name": "r²SCAN, with Löwdin's projections of the states", "program": "our DFT code", "known_error": "In our tests on 61 crystals, our DFT code and VASP agreed within 0.05 eV on a centre and 1 point on a share nine times in ten, but another choice of orbitals often changes a share by 10 to 60% of itself, and typically moves a centre by 0.1 eV, or by 0.3 for an early metal's d and 0.7 for a metal's p."}, "notes": ["Our DFT code projects the states on free atoms' orbitals, made orthogonal by Löwdin's method, and our own script averages over energy, so counts and shares are approximate.", "A shell's centre is the mean energy of the middle 80% of its filled states, over all its element's atoms, and its marks are the means around their 10% and 90% points. Its count includes its share of the bonds, so a formally empty shell has one too.", "Energies are from the Fermi level, and states are counted down to −12 eV, or −17 for Ge 4s and Ge 4p. A shell may have gaps between its marks, so its centre is a mean and needn't be a level. Weight in a distant band can pull a mark far out, and the centre too.", "Densities of states are of both spins, and are converged to about 5%, except beside narrow peaks and in dips. Those at the Fermi level are averaged over about 0.1 eV, so beside a steep edge they take in its tail.", "The rest of the states lies in shells that aren't named, such as most elements' outer s, or in no orbital, as between the atoms. Most metals' empty p shells aren't projected on, so their neighbours' counts and shares take in part of that weight.", "The empty d shell of Ca is projected on for the shares, and not for the counts.", "The d shell of Ca is wide enough to take in part of the neighbours' states, so its weight at the Fermi level can be too high."], "structure": {"cell": {"a": 9.36, "c": 3.747}, "sites": [["Ca", "1a", 0, 0, 0], ["Ca", "1d", "1/3", "2/3", 0.5], ["Ni", "3j", 0.1133, 0.3834, 0], ["Ni", "3j", 0.3863, 0.2024, 0], ["Ni", "3k", 0.0377, 0.7535, 0.5], ["Ni", "3k", 0.555, 0.1297, 0.5], ["Ge", "1e", "2/3", "1/3", 0], ["Ge", "3j", 0.0607, 0.6053, 0], ["Ge", "3k", 0.2628, 0.0327, 0.5]], "relaxed_in": "r²SCAN", "starting_structure": "a calculated one from the Alexandria database"}, "values": {"filled_shells": {"Ni 3d": {"electrons_per_atom": 8.9, "centre_eV": -2.05, "lower_mark_eV": -3.7, "upper_mark_eV": -0.9}, "Ge 4s": {"electrons_per_atom": 1.5, "centre_eV": -9.46, "lower_mark_eV": -11.0, "upper_mark_eV": -4.6}, "Ge 4p": {"electrons_per_atom": 3.3, "centre_eV": -3.89, "lower_mark_eV": -6.1, "upper_mark_eV": -1.1}}, "states_at_the_fermi_level_per_eV_per_atom": 0.65, "mean_states_per_eV_per_atom_in_ranges_from_the_fermi_level": {"−1.5 to 0 eV": 1.21, "−0.3 to 0 eV": 0.67, "0 to 0.3 eV": 0.44, "0 to 1.5 eV": 0.4}, "shares_at_the_fermi_level_percent": {"Ni 3d": 61, "Ge 4p": 22, "Ca 3d": 7, "Ge 4s": 3, "the rest": 7}, "states_at_the_fermi_level_per_eV_per_atom_of_its_element": {"Ca 3d": 0.49, "Ni 3d": 0.69, "Ge 4s": 0.066, "Ge 4p": 0.43}}, "ground_state": {"method": "r²SCAN", "program": "our DFT code", "energy_above_hull_meV_per_atom": 12, "magnetic_order": "none"}, "notes_on_the_results": {"notes": ["Within 1.5 eV of the Fermi level the density of states, per eV and atom and averaged over about 0.1 eV, is highest (2.78) at the lower end of that range. Within 1.5 eV of the Fermi level it is lowest (0.28) at the upper end of that range."]}, "run_times": {"this_property": ["Our DFT code, r²SCAN single point with density of states, 2 runs (21 atoms, 250 k-points, 1,152-point k-mesh for the density of states): 85 s to 1.7 min each on 16 vCPUs (AMD EPYC).", "Of these, the runs added for the analysis of the shells (methods run: r²SCAN) used 23 vCPU-minutes.", "Of these, the runs added for the analysis of the Fermi level (methods run: r²SCAN) used 27 vCPU-minutes.", "A calculation may also rest on runs that weren't added for it."]}}